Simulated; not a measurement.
{"formula": "Na2Ca3PaTe6", "space_group": "C2/m", "property": "refractive index and optical absorption", "method": {"name": "r²SCAN+rVV10 by independent particles, moved to HSE06's gap, without excitons, local fields, phonons or spin–orbit coupling", "program": "dft", "known_error": "We have no test on magnets, and in our tests on 54 other crystals with direct gaps over 1.2 eV, it missed the refractive index measured below the gap by 3% on average."}, "notes": ["Spin–orbit coupling, which is left out, splits a partly filled f shell, and may change the gap and this spectrum markedly.", "The onsets share the error of HSE06's gap. We have no test on such magnets, and in our tests on four magnetic dioxides of actinides HSE06 missed the measured gap by 0.3 eV on average.", "The remaining notes are on the crystal's structure and ground state.", "Few compounds of Pa have been made, so a missing competing phase is likelier than usual.", "A partly filled 5f shell has several states in r²SCAN, and a calculation can end in one that is up to 0.1 eV per atom above the lowest, with another gap and another ranking of the magnetic orders.", "With moments on an open 5f shell, the gap in r²SCAN+rVV10 was typically one to two thirds of HSE06's in our tests, both without spin–orbit coupling, which may narrow them.", "With spin–orbit coupling a gap in r²SCAN+rVV10 is usually too narrow, so it needn't be nearer the real one than the gap without.", "r²SCAN+rVV10 can choose the wrong magnetic order, or give one to a crystal that really has none."], "caution": "Some of these results are doubtful; see the notes after them.", "structure": {"cell": {"a": 7.787, "b": 13.471, "c": 7.733, "beta": 109.62}, "sites": [["Na", "4g", 0, 0.1662, 0], ["Ca", "2c", 0, 0, 0.5], ["Ca", "4h", 0, 0.3314, 0.5], ["Pa", "2b", 0, 0.5, 0], ["Te", "4i", 0.2599, 0, 0.2467], ["Te", "8j", 0.2449, 0.3382, 0.25]], "relaxed_in": "r²SCAN+rVV10", "starting_structure": "a calculated one from the Alexandria database"}, "values": {"refractive_index_at_long_wavelengths": 2.35, "electronic_permittivity": 5.51, "refractive_index_at_589_nm": 2.48, "refractive_index_at_589_nm_by_polarisation": {"along b": 2.46, "at 6° from a": 2.47, "nearly perpendicular to the ab plane": 2.51}, "birefringence_at_long_wavelengths": 0.039, "birefringence_at_589_nm": 0.05, "abbe_number": null, "onset_of_direct_absorption_at_1_per_μm_eV": 3.51, "onset_above_band_gap_eV": 1.26, "onset_of_direct_absorption_at_10_per_μm_eV": 3.74, "direct_absorption_at_589_nm_per_μm": 0, "efficiency_of_an_ideal_solar_cell_0.5_μm_thick_by_direct_absorption_percent": 3.5}, "ground_state": {"method": "r²SCAN+rVV10", "program": "dft", "energy_above_hull_meV_per_atom": 9, "magnetic_order": "antiferromagnetic"}, "notes_on_the_results": {"notes": ["Every transition is moved up by 1.51 eV, which makes the least direct gap 2.51 eV, as in HSE06. The band gap in HSE06 is 2.25 eV, and without phonons nothing is absorbed between the two.", "The transition across r²SCAN+rVV10's least direct gap is forbidden or nearly so: its Kane energy 2|p|²/m is under 0.01 eV. The first transition at that point whose mean Kane energy is 1 eV or more lies 2.08 eV higher.", "Direct absorption that is under 1 per μm, but can still matter in a thick piece, begins at the least direct gap of 2.51 eV.", "The polarisations' onsets lie close together: their spread, from where one reaches 1 per μm to where all do, is 0.08 eV.", "Up to 10 eV, the mean ε₂, smoothed by 0.1 eV, has peaks of 9.0 at 4.7 eV and 9.5 at 7.0 eV.", "The mean index rises by 0.1181 from 656 to 486 nm, for an Abbe number of 12.5, which doesn't count, since the crystal absorbs at or near those wavelengths.", "Sunlight (AM1.5G) offers 9.8 mA/cm² above the band gap of 2.25 eV, of which a film 500 nm thick on a mirror, with no reflection at its front, absorbs 2.0 by direct transitions. With only the radiative loss of a perfect absorber with that gap, a film's efficiency would be 3.5%. That is as uncertain as the absorption near the edge.", "The shift exceeds the gap that it corrects, so the strength of the absorption near the edge is uncertain. Where that absorption is strong, the index is uncertain too, even at long wavelengths. In a magnet one shift for all transitions is crude, and those within an ion's own shell, which colour many such crystals, are missing. With Pa, spin–orbit coupling could lower the edge by anything from almost nothing to about 1.2 eV, and no value from this spectrum is corrected for that. If p, d or f levels of Pa and Te form a band edge, spin–orbit coupling mixes them, which can brighten a weak or forbidden transition, though not one that parity forbids. r²SCAN+rVV10 misplaces the f levels of Pa, so the transitions from or to them are unreliable.", "The remaining notes are on the crystal's structure and ground state.", "The ground state's moments on protactinium are the spins alone, without the orbital moments that spin–orbit coupling brings. The real moments on protactinium, and their order, may be quite different, or they may vanish.", "The spins lie 7.7 Å or more apart and hardly couple, so they would be paramagnetic at all but the lowest temperatures.", "The ground state's band edges weren't searched for again with spin–orbit coupling, so its gap with that may be too wide."]}, "run_times": {"this_property": ["HSE06 single point with band energies, 2 runs (24 atoms, 12 k-points, bands at 5 k-points, spin-polarised): 13 to 18 min each on 32 vCPUs (Intel Xeon).", "PBEsol+U single point, 2 runs (24 atoms, 4 k-points, spin-polarised): 30 s to 2.2 min each on 4 vCPUs (Intel Xeon).", "PBEsol+U search for the lowest filling of the orbitals (24 atoms, 4 k-points, spin-polarised, light settings): 11 min on 4 vCPUs (Intel Xeon).", "r²SCAN+rVV10 single point with independent-particle optics, 2 runs (24 atoms, 60 k-points, spin-polarised): 2.1 min (1 k-point for the optics, 93 empty bands) and 67 min (186 empty bands, k·p interpolation between the k-points) on 16 vCPUs (Intel Xeon).", "Together these used 36 vCPU-hours."]}}